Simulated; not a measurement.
{"formula": "MgZnTe2", "space_group": "I-42d", "property": "dielectric response", "method": {"name": "r²SCAN perturbation theory for the field, and r²SCAN+rVV10 finite displacements for the vibrations, at 0 K", "program": "dft", "known_error": "In our tests against measurements, in r²SCAN, electronic permittivities of main-group and closed-shell compounds were typically 4% too high (65 crystals), and static ones under 20 were 4% off (85, mostly measured at room temperature)."}, "notes": ["The indices and the reflectance, at normal incidence, hold well below the gap and above the vibrations, and the polarisability is by Clausius and Mossotti's relation. A single permittivity is a mean over directions, and the single index and the reflectance follow from the mean electronic permittivity. The principal indices are listed lowest first, and the birefringence is their spread.", "Tensors have x along a and y in the plane of a and b, and a Born tensor is that of the atom at its site's listed position, with a row for each direction of the field.", "The listed frequencies are harmonic, at Γ and transverse, with each degenerate set given once. Stability away from Γ wasn't calculated.", "The static permittivity is for a cell that keeps its shape, so it leaves out any part from a piezoelectric strain.", "The values leave out spin–orbit coupling.", "The remaining notes are on the crystal's structure and ground state.", "The gap in r²SCAN+rVV10 is typically 20 to 30% too narrow, by our tests.", "With spin–orbit coupling a gap in r²SCAN+rVV10 is usually too narrow, so it needn't be nearer the real one than the gap without."], "values": {"static_permittivity": 8.66, "electronic_permittivity": 6.21, "ionic_permittivity": 2.46, "refractive_index": 2.49, "principal_refractive_indices": [2.486, 2.486, 2.501], "birefringence": 0.015, "reflectance_below_the_gap": 0.182, "electronic_polarisability_Å3_per_formula_unit": 18.6, "static_permittivity_tensor": [[8.64, 0, 0], [0, 8.64, 0], [0, 0, 8.71]], "electronic_permittivity_tensor": [[6.18, 0, 0], [0, 6.18, 0], [0, 0, 6.26]], "born_charges_e": [{"site": "Mg", "mean": 1.91, "tensor": [[1.99, 0.14, 0], [-0.14, 1.99, 0], [0, 0, 1.76]]}, {"site": "Zn", "mean": 2.03, "tensor": [[1.97, -0.14, 0], [0.14, 1.97, 0], [0, 0, 2.14]]}, {"site": "Te", "mean": -1.97, "tensor": [[-1.98, 0, 0], [0, -1.98, 0.13], [0, 0.08, -1.95]]}], "infrared_active_frequencies_cm-1": [55, 70, 74, 167, 170, 175, 242, 249, 256], "permittivity_that_each_adds": [0.0, 0.04, 0.03, 0.21, 0.58, 0.39, 0.38, 0.09, 0.74], "other_optical_frequencies_cm-1": [72, 121, 124, 135, 176, 263], "highest_polar_longitudinal_frequency_cm-1": 282}, "structure": {"cell": {"a": 6.289, "c": 12.42}, "sites": [["Mg", "4a", 0, 0, 0], ["Zn", "4b", 0, 0, 0.5], ["Te", "8d", 0.2686, 0.25, 0.125]], "relaxed_in": "r²SCAN+rVV10", "starting_structure": "a calculated one from the Alexandria database"}, "ground_state": {"method": "r²SCAN+rVV10", "program": "dft", "energy_above_hull_meV_per_atom": 16, "magnetic_order": "none"}, "notes_on_the_results": {"notes": ["Of the 2.46 that the ions add to the mean permittivity, 0.74 comes from the vibration at 256 cm⁻¹ (kinetic energy 91% Mg), 0.58 from that at 170 cm⁻¹ (59% Zn and 41% Te) and 0.39 from that at 175 cm⁻¹ (56% Zn and 44% Te). The lowest vibration that adds 0.1 or more is at 167 cm⁻¹ (75% Zn and 24% Te), and adds 0.21. The polar vibrations' mean frequency, weighted by what each adds and taken over inverse squares, is 200 cm⁻¹. That leaves out those under 167 cm⁻¹, which together add only 0.07.", "The lowest optical vibration's kinetic energy is 68% Te and 23% Zn, and the highest one's 89% Mg."]}, "run_times": {"this_property": ["r²SCAN+rVV10 finite-difference Γ-point phonons with their ground state (8 atoms, 75 k-points): 37 s on 16 vCPUs (AMD EPYC).", "r²SCAN DFPT permittivity and Born charges with their ground state (8 atoms, 75 k-points, 75-point k-mesh for the density and further k-points of its own for the field's response): 21 s on 16 vCPUs (AMD EPYC).", "Together these used 15 vCPU-minutes."]}}